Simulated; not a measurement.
{"step": "CHCHC* → CCHC* + H*", "covered_by": "I*, 4 in the cell, or 4.0 a nm²", "face": "Rh(111)", "about": "Part of a network of reactions for the thermal atomic layer deposition of Rh on itself. The slab was cut from the crystal at rev-vdW-DF2's lattice (a = 3.811 Å), and is 6.6 Å thick, with its lowest 50% of atoms held. In rev-vdW-DF2's tests of this slab with Cl, CO and an adatom, a finer k-mesh than the energies' moved an energy of adsorption by up to 0.01 eV (0.6%), a wider cell (where the site was the same) by 0.04 eV (2.1%), and more held layers by 0.06 eV (3.0%), where the percentages are of those energies' mean size. The clean slab has no moment in rev-vdW-DF2, but r²SCAN+rVV10 has a magnetic state that is 3 meV an atom lower, which isn't used.", "method": "Plane-wave PAW DFT in our DFT code. rev-vdW-DF2 made the structures and vibrations, from starts that learned potentials proposed, and r²SCAN+rVV10, optB88-vdW and RPBE are single points on those structures. optB88-vdW is close kin to rev-vdW-DF2, so their agreement shows little. RPBE has no dispersion, so it binds large fragments too weakly, to the slab and to each other. A star marks what is adsorbed. Energies are electronic, with no zero-point energy unless they say so. PET-MAD ran with D3 dispersion. The slab is Rh64, with its lowest 32 atoms held, in a cell of 1.01 nm² by 22.5 Å, with a dipole correction. Its k-mesh is 2×2 shifted for structures and 3×3 shifted for energies, which are extrapolated from a Gaussian smearing of 0.2 eV. Each energy had a search for lower electronic states. rev-vdW-DF2's also tested for a magnet, and the other methods have spin only where it found one. In a bond or a structure the slab's atoms are marked (s) and the layer's (l), and z is from the slab's highest atom under the layer alone. Atoms count as bonded within 1.22 times the sum of their covalent radii plus 0.1 Å, and hollows of different stacking aren't told apart. Wavenumbers are with the slab held still, so by the reduced mass the stretch of a bond to one of its atoms is too low, by up to about half where that atom is much the lighter. The layer is held still too, so the stretch of a heavy atom's bond to one of its light atoms can be several times too low. The layer's copies are spectators, and whatever the equation names is added to them. Every structure has that same count, which stay whole on the slab but are arranged anew, and its energy is taken against the layer alone, as its own search arranged it, which needn't be the lowest way. What is added can squeeze the spectators into the rest of a small cell, which can cost more than on a wide face at this coverage. Only a metal atom that is added, bare or in a complex, may bond to spectators, and not if one of its ligands is their like. Any other bond to one counts as another species, and so as another step. Whether such a layer would form, or last at a process's temperature, isn't tested here. Each reactant and product is at its lowest found, in a cell of its own with the whole layer.", "the_layer_alone_in_rev-vdW-DF2": {"copies_by_their_bonds": {"I to 3 Rh": 4}}, "search": "The learned potential PET-MAD began 18 scans and 40 guesses with the bonds half made, tried tops in 64 further arrangements of the spectators, and refined the lowest. DFT tried 2 of its lowest paths, and a lower one may exist. Moves between sites, of the spectators too, are taken to be faster than the step.", "known_errors": ["Against 15 barriers of small molecules on Ru, Rh, Ir and NiAl, derived from measurements (three are those of functionals that match molecular beams, one of them RPBE), the mean absolute error was 0.41 eV (46% of the mean size) in rev-vdW-DF2, 0.50 (55%) in r²SCAN+rVV10, 0.35 (39%) in optB88-vdW and 0.16 (18%) in RPBE. On average rev-vdW-DF2 put the 7 from the gas 0.56 eV (77%) too low, the 5 splittings on the surface 0.29 eV (31%) too low and the 3 recombinations 0.28 eV (22%) too high. In rev-vdW-DF2, 29 differences between them of over 0.2 eV (0.87 on average) were 58% off, and 86% had the right sign. So rev-vdW-DF2 missed our pass mark (0.2 eV and 25%, with differences under 50% off and 85% right in sign). RPBE met it. Trends between faces are barely tested. No measured case had a halogen, a precursor or a large ligand, or was on Mo or a silicide.", "That check is of clean faces. Among spectators only two values were checked, water's binding among O on Ru and CO's barrier to burning among O on Rh (with 0.44 of a layer, against the measured 0.5), and the mean absolute error was 0.18 eV (20% of the mean size) in rev-vdW-DF2, 0.33 (37%) in r²SCAN+rVV10, 0.18 (21%) in optB88-vdW and 0.27 (30%) in RPBE. These are too few for a pass.", "A lower arrangement may exist. A fragment that is no step's reactant has seldom had such a start.", "Of 161 random states and tops on covered faces, a search twice as long from another seed found one lower by over 0.1 eV for 29 (18%), by 1.12 eV at most, and only a higher one for 25. It found one for 1 of the 2 that had none.", "In 14 random cases with no spin in the narrower cells, VASP's r²SCAN+rVV10 gave the saddles' heights over their two ends within 0.008 eV of this program's on average (1.0% of their mean size), and 0.04 eV at worst."], "outcome": "The top is a saddle that was converged on DFT's forces, with a negative curvature along its mode. DFT relaxations from its two sides gave the structures before and after it. Those could stop at 0.05 eV/Å, so either may be a shelf and no true minimum.", "top_above_the_reactants_eV": {"covered": {"rev-vdW-DF2": 0.82, "r²SCAN+rVV10": 0.82, "optB88-vdW": 0.92, "RPBE": 0.88, "range": "0.10 eV, 12% of their mean size (0.10 eV without RPBE)"}, "clean": {"rev-vdW-DF2": 0.75, "r²SCAN+rVV10": 0.75, "optB88-vdW": 0.84, "RPBE": 0.81}}, "top_above_the_products_eV": {"covered": {"rev-vdW-DF2": 0.48, "r²SCAN+rVV10": 0.52, "optB88-vdW": 0.48, "RPBE": 0.5, "range": "0.04 eV, 8% of their mean size (0.04 eV without RPBE)"}, "clean": {"rev-vdW-DF2": 0.52, "r²SCAN+rVV10": 0.57, "optB88-vdW": 0.52, "RPBE": 0.52}}, "reaction_energy_eV": {"covered": {"rev-vdW-DF2": 0.34, "r²SCAN+rVV10": 0.31, "optB88-vdW": 0.44, "RPBE": 0.37, "range": "0.13 eV, 36% of their mean size (0.13 eV without RPBE)", "signs": "agree"}, "clean": {"rev-vdW-DF2": 0.23, "r²SCAN+rVV10": 0.19, "optB88-vdW": 0.32, "RPBE": 0.29}}, "rise_of_the_top_from_the_clean_face_eV": {"rev-vdW-DF2": 0.66, "r²SCAN+rVV10": 0.72, "optB88-vdW": 0.65, "RPBE": 0.83, "range": "0.18 eV, 25% of their mean size (0.07 eV without RPBE)", "signs": "agree"}, "rates": {"about": "By transition-state theory, at kT/h over the highest in free energy of the top and the two sides, with no tunnelling, diffusion or count of equivalent paths. Where two fragments meet, a constant is per site, and is to be multiplied by both coverages. The adsorbate's atoms vibrate harmonically on a rigid slab, with imaginary modes and those under 50 cm⁻¹ raised to that, which understates the entropy of what is loosely bound. They leave out the layer's own vibrations and the entropy of its arrangements.", "°C": [200, 300, 400], "forward": {"rev-vdW-DF2_zero_point_change_to_the_top_eV": -0.15, "rev-vdW-DF2_prefactor_over_the_top_at_300_°C_per_s": "6.9e+12", "log10_rate_constant_per_s": {"rev-vdW-DF2": [5.6, 7.0, 7.9], "r²SCAN+rVV10": [5.6, 6.9, 7.8], "optB88-vdW": [4.5, 6.0, 7.1], "RPBE": [5.0, 6.5, 7.5], "range": [1.1, 1.0, 0.8], "range_without_RPBE": [1.1, 1.0, 0.8]}}, "backward": {"rev-vdW-DF2_zero_point_change_to_the_top_eV": -0.02, "rev-vdW-DF2_prefactor_over_the_top_at_300_°C_per_s": "1.1e+13", "log10_rate_constant_per_s": {"rev-vdW-DF2": [8.1, 9.0, 9.6], "r²SCAN+rVV10": [7.7, 8.7, 9.4], "optB88-vdW": [8.1, 9.0, 9.6], "RPBE": [7.8, 8.8, 9.4], "range": [0.4, 0.3, 0.2], "range_without_RPBE": [0.4, 0.3, 0.2]}}}, "in_rev-vdW-DF2": {"apart": {"CHCHC*": "C to 3 Rh; C to 1 Rh; C to 2 Rh", "CCHC*": "C to 3 Rh (×2); C to 1 Rh", "H*": "H to 3 Rh"}, "along_the_path": {"before": {"eV_against_the_top_on_the_structures_mesh": -0.72, "parting_C4–H5_Å": 1.1, "bonded": "C to 3 Rh; C to 1 Rh; C to 2 Rh"}, "top": {"eV_against_the_top_on_the_structures_mesh": 0.0, "parting_C4–H5_Å": 1.65, "bonded": "C to 3 Rh (×2); C to 1 Rh; H to 1 Rh"}, "after": {"eV_against_the_top_on_the_structures_mesh": -0.39, "parting_C4–H5_Å": 2.83, "bonded": "C to 3 Rh (×2); C to 1 Rh; H to 3 Rh"}}, "at_the_top": {"bonds_to_the_slab_Å": {"C1–Rh(s)": [1.94, 2.03, 2.05], "C2–Rh(s)": [2.14], "C4–Rh(s)": [1.96, 2.01, 2.04], "H5–Rh(s)": [1.63]}, "own_bonds_Å": {"C1–C2": 1.45, "C2–H3": 1.09, "C2–C4": 1.45}, "bader_charge_e": -0.57, "bader_charges_e": {"C1": -0.31, "C2": -0.05, "H3": 0.08, "C4": -0.29, "H5": -0.0}, "work_function_eV": {"the_layer_alone": 4.45, "with_it": 4.37}, "wavenumbers_cm-1": "796i 320 333 419 457 484 529 545 654 792 1053 1140 1186 1804 3038", "to_the_nearest_spectators_Å": ["H5–I(l) 3.29", "C4–I(l) 3.48", "C1–I(l) 3.67"], "structure_Å": "C1 0.00 0.00 1.29; C2 1.17 -0.49 2.00; H3 1.14 -1.23 2.81; C4 2.37 -0.10 1.28; H5 3.77 -0.79 1.80; Rh(s) -1.50 -0.89 0.25; Rh(s) -0.20 1.47 0.04; Rh(s) 1.15 -1.02 -0.07; Rh(s) 2.49 1.45 0.10; Rh(s) 3.85 -0.90 0.18; I(l) 3.86 -4.06 2.19; I(l) 2.45 3.25 2.22; I(l) -3.05 -1.81 2.24"}}, "run_times": ["a search for a fragment's layers with the learned potential PET-MAD (74 atoms): 710 s on 16 vCPUs (AMD EPYC).", "anneals by molecular dynamics, and relaxations with a learned potential, and not DFT (68 atoms): 116 s on one shared H100.", "relaxations with a learned potential, and not DFT (68 atoms): 1 s on one shared H100.", "rev-vdW-DF2 relaxation of a slab in our DFT code, 5 runs (68 atoms): 39 to 134 s each on 16 vCPUs (AMD EPYC, Intel Xeon).", "rev-vdW-DF2 single point on a slab in our DFT code, with a search for lower electronic states, 3 runs (68 to 73 atoms): 21 to 437 s each on 16 vCPUs (AMD EPYC, Intel Xeon).", "a search for a fragment's poses with the learned potential PET-MAD (69 atoms): 176 s on 16 vCPUs (AMD EPYC).", "a search for a step's saddles with the learned potential PET-MAD, 2 runs (69 to 73 atoms): 379 to 2,175 s each on 16 vCPUs (AMD EPYC, Intel Xeon).", "a search for a fragment's poses among spectators with the learned potential PET-MAD (73 atoms): 325 s on 16 vCPUs (Intel Xeon).", "rev-vdW-DF2 search for a saddle and its ends in our DFT code, with the learned potential PET-MAD choosing the steps (73 atoms): 634 s on 16 vCPUs (AMD EPYC).", "r²SCAN+rVV10 single point on a slab in our DFT code, with a search for lower electronic states, 2 runs (68 to 73 atoms): 128 to 180 s each on 16 vCPUs (AMD EPYC).", "optB88-vdW single point on a slab in our DFT code, with a search for lower electronic states, 2 runs (68 to 73 atoms): 70 to 88 s each on 16 vCPUs (AMD EPYC).", "RPBE single point on a slab in our DFT code, with a search for lower electronic states, 2 runs (68 to 73 atoms): 33 to 52 s each on 16 vCPUs (AMD EPYC, Intel Xeon).", "rev-vdW-DF2 force constants of an adsorbate by finite differences in our DFT code (73 atoms): 532 s on 16 vCPUs (Intel Xeon)."]}